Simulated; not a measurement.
{"formula": "LaTaN3", "space_group": "Cm", "property": "effective masses", "method": {"name": "r²SCAN without spin–orbit coupling or phonons, as the bare bands' conductivity masses, averaged over each edge's carriers at 300 K", "program": "The DFT code and BoltzTraP2 26.3.1", "known_error": "In our tests against HSE06 with spin–orbit coupling, r²SCAN's mean masses were 8% off for the electrons of 12 semiconductors and 13% off for the holes of nine, which were mostly too light."}, "notes": ["A carrier's mass is the harmonic mean over directions.", "The distance to the next band is the least at one k-point, among the states within 0.1 eV of the edge.", "Spin–orbit coupling on its heavy atoms can change the masses markedly.", "Coordinates of k are in the reciprocal axes of the conventional cell.", "The remaining notes are on the crystal's structure and ground state.", "The gap in r²SCAN is typically 20 to 30% too narrow, by our tests."], "values": {"electron_mass_mₑ": 0.91, "electron_masses_by_direction_mₑ": {"at 9° from [10−1]": 0.66, "along b": 1.0, "at 30° from the normal to the ab plane": 1.3}, "electron_density_of_states_mass_mₑ": 0.88, "effective_density_of_conduction_states_at_300_K_per_cm3": 2.1e+19, "conduction_bottom_at": "Γ", "distance_to_the_next_conduction_band_eV": 1.07, "hole_mass_mₑ": 2.5, "hole_masses_by_direction_mₑ": {"along b": 1.6, "at 10° from [10−1]": 2.9, "at 29° from [101]": 4.0}, "hole_density_of_states_mass_mₑ": 4.4, "effective_density_of_valence_states_at_300_K_per_cm3": 2.3e+20, "valence_top_at": "zone-boundary point k = (0, 0, 0.5)", "distance_to_the_next_valence_band_eV": 0.12}, "structure": {"cell": {"a": 12.033, "b": 4.097, "c": 6.015, "beta": 113.26}, "sites": [["La", "2a", 0, 0, 0], ["La", "2a", 0.216, 0, 0.6355], ["Ta", "2a", 0.4575, 0, 0.4362], ["Ta", "2a", 0.749, 0, 0.1481], ["N", "2a", 0.2565, 0, 0.2246], ["N", "2a", 0.4321, 0, 0.7579], ["N", "2a", 0.5611, 0, 0.8002], ["N", "2a", 0.5904, 0, 0.3187], ["N", "2a", 0.7835, 0, 0.8726], ["N", "2a", 0.9282, 0, 0.3757]], "relaxed_in": "r²SCAN", "starting_structure": "a calculated one from the Alexandria database"}, "ground_state": {"method": "r²SCAN", "program": "dft", "energy_above_hull_meV_per_atom": 62, "magnetic_order": "none"}, "run_times": {"this_property": ["r²SCAN single point with band energies (10 atoms, 64 k-points, bands at 119 k-points): 17 s on 4 vCPUs (AMD EPYC).", "r²SCAN single point with band energies, 4 runs (10 atoms, 64 k-points): from 12 s (bands at 260 k-points) to 17 s (bands at 305 k-points) on 16 vCPUs (AMD EPYC), summing to 56 s.", "BoltzTraP2, band interpolation and Boltzmann transport (10 atoms, 3 bands, 644 irreducible k-points): 18 s on 4 vCPUs (AMD EPYC).", "Together these used 17 vCPU-minutes."]}}